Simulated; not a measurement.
{"formula": "Ba2BiIrO6", "space_group": "Fm-3m", "property": "pair of antisites", "of": {"defect": "two of Ba, Bi and Ir on each other's sites", "charge": 0}, "method": {"name": "r²SCAN supercell, relaxed in a fixed cell", "program": "dft", "known_error": "It wasn't checked against measurement; in our tests larger cells changed it by up to 0.52 eV, and may change it by more where the two atoms aren't neighbours or leave their sites."}, "notes": ["The values leave out spin–orbit coupling.", "The remaining notes are on the crystal's structure and ground state.", "Without a U, r²SCAN can turn an insulating oxide or halide with moments into a metal.", "The magnetic orders were compared without spin–orbit coupling, which is strong on Ir, and can change which is lowest.", "r²SCAN can give a metal moments that are too large, or that the real one lacks, and can choose the wrong order."], "caution": "Some of these results are doubtful; see the notes after them.", "structure": {"cell": {"a": 8.498}, "sites": [["Ba", "8c", 0.25, 0.25, 0.25], ["Bi", "4a", 0, 0, 0], ["Ir", "4b", 0.5, 0.5, 0.5], ["O", "24e", 0.2683, 0, 0]], "relaxed_in": "r²SCAN", "starting_structure": "a calculated one from the Materials Project"}, "values": {"energy_to_exchange_two_nearby_atoms_eV": null}, "ground_state": {"method": "r²SCAN", "program": "dft", "energy_above_hull_meV_per_atom": 26, "magnetic_order": "ferromagnetic"}, "notes_on_the_results": {"notes": ["Those differ slightly, which adds to the error of any difference between the runs, and can by itself fail a check.", "Its energy isn't settled. The crystal itself has a lower form, into which the defect lets it relax. With both atoms back on their own sites, the supercell of 60 atoms relaxes to 9 meV per atom under the crystal, or 0.54 eV in all. There O has moved furthest, by 0.31 Å, and to within 0.1 Å the space group is P-1. In a metal, so small a gain may come from the sampling of k-points. In a supercell of 60 atoms that repeats every 10.4 Å, the calculation gave 1.34 eV for the exchange of Bi–Ir (4.25 Å). The swap is set against the supercell relaxed without it, which lies 0.54 eV under the undistorted crystal. The cell's net moment changed by −2.00 μB. A lone swap's energy in this crystal may be very different, so nothing here counts as a value. A learned potential (PET-OMat) finds the crystal itself ready to distort, as DFT does, so DFT started from the undistorted crystal. Other minima weren't looked for, and one may be lower.", "The remaining notes are on the crystal's structure and ground state.", "Another structure of this formula, one from the Materials Project in space group P-1, lies 5 meV per atom below the crystal.", "The Ir ions lie on a symmetry axis and, by a rough count from the net moment, may have their d level partly filled. Uniform strains that split it led to no clearly lower state, but no run started from a Jahn–Teller distortion that alternates from ion to ion. So r²SCAN could have missed a gap that needs such a distortion, or an order of the orbitals or charges.", "Spin–orbit coupling takes the ground state's density of states at the Fermi level from 0.41 to 0.18 per eV per atom."]}, "run_times": {"this_property": ["The learned potential PET-OMat, relaxations of a supercell with an antisite pair (60 atoms, 3 defect positions): 85 s on 16 vCPUs (AMD EPYC).", "r²SCAN relaxation in a fixed cell, 4 runs (60 atoms, 3×3×3 k-mesh, spin-polarised): from 6.0 min (8 steps) to 13 min (17 steps) on 16 vCPUs (Intel Xeon), summing to 42 min.", "r²SCAN single point, 6 runs (60 atoms, spin-polarised): from 98 s (3×3×3 k-mesh) to 15 min (180 k-points) on 16 vCPUs, summing to 35 min.", "r²SCAN single point, 2 runs (10 atoms, spin-polarised): 32 s (162 k-points) and 1.9 min (1,080 k-points) on 4 vCPUs (Intel Xeon).", "r²SCAN single point (60 atoms, 3×3×3 k-mesh, spin-polarised): 6.0 min on 16 vCPUs (Intel Xeon).", "Together these used 23 vCPU-hours.", "Its runs, timed or not, include those on the perfect crystal."]}}